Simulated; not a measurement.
{"formula": "Sc2FeGa3", "space_group": "P6_3/mmc", "property": "magnetocrystalline anisotropy and orbital moments", "method": {"name": "r²SCAN with spin–orbit coupling, in the projected form, by second variation, summed by tetrahedra, without the spins' canting", "program": "dft", "known_error": "On 20 ferromagnetic metals in our tests, given their measured structures and orders, it had the measured easy direction for 16 and the anisotropy constant within a factor of two for 10, but another order can reverse its sign. r²SCAN has no unique form for spins that can tilt. On 60 random magnets with small cells, in the DFT code but with smearing, older PAW data and coarser k-meshes, the spin–orbit part in its multicollinear form, which we trust less, differed from the projected form's by a median of 21%, and had the other sign for 6."}, "notes": ["The anisotropy is for 0 K, and includes the dipolar energy. We haven't tested the orbital moments against measurements.", "The remaining notes are on the crystal's structure and ground state.", "r²SCAN puts the magnetic metals Cr, Fe and Co too low in energy beside many of their compounds, so one that has been made can seem unstable, most of all where that element is among its competing phases.", "r²SCAN can give a metal moments that are too large, or that the real one lacks, and can choose the wrong order."], "caution": "The crystal's structure or ground state is in some doubt; see the notes after the results.", "structure": {"cell": {"a": 5.259, "c": 8.262}, "sites": [["Sc", "4f", "1/3", "2/3", 0.0558], ["Fe", "2a", 0, 0, 0], ["Ga", "6h", 0.8326, 0.6652, 0.25]], "relaxed_in": "r²SCAN", "starting_structure": "a calculated one from the Alexandria database"}, "values": {"anisotropy_constant_MJ_per_m3": 0.16, "anisotropy_energy_meV_per_magnetic_atom": 0.099, "easy_axis": "[120]", "hard_axis": "c", "direction_is_clear_of_the_k_point_error": true, "orbital_moments_μB": {"spins along [120]": {"Sc": -0.006, "Fe": 0.06}, "spins along a": {"Sc": -0.001, "Fe": 0.059}}}, "ground_state": {"method": "r²SCAN", "program": "dft", "energy_above_hull_meV_per_atom": 42, "magnetic_order": "antiferromagnetic"}, "notes_on_the_results": {"notes": ["In the calculated order, spins are opposed in all of the Fe–Fe pairs at 4.13 Å and in 2/3 at 5.26 Å. The real crystal's pattern can be another.", "Spin–orbit coupling is added to the collinear state by second variation. In r²SCAN the spin moments within atomic spheres are Sc ±0.13, Fe ±2.53 μB.", "The easiest direction is [120]. Spins along a cost 0.099 meV per magnetic atom more, and along c, the hardest, 0.200. The barrier between the first two is K = 0.160 MJ/m³, to within about 0.009 from the k-points and how they are summed. The order has less symmetry than the crystal, and this is for the domain whose spins are reversed by the shortest step along [110] and kept by that along a.", "In meV per magnetic atom, the energy along a less that along [120] is made of +0.092 from spin–orbit coupling in second variation with smearing, +0.003 from removing the smearing and +0.004 from the dipolar fields between the atoms (without a sample's shape). Half the change in each element's spin–orbit energy is Sc +0.014, Fe +0.076, Ga +0.001. That splits what two elements cause together equally between them, and would add up to the first part if second order were exact.", "Orbital moments are means over a site's atoms, projected on orthogonalised (Löwdin) atomic orbitals, in second variation, and positive where parallel to the atom's spin.", "The dipolar part is summed over the spin density of the run without spin–orbit coupling. It leaves out each atom's field on itself, taking an atom to be all the points that lie nearest to it. With touching spheres as the atoms, it would be +0.006 meV per magnetic atom, in place of +0.004.", "In its projected form, r²SCAN sees the spin density only along the direction that is being tested, so a tilt of the spins away from that direction has no exchange field. Symmetry lets the spins cant when they lie along some of these directions. The projected form leaves out the energy of that canting, which can exceed the whole anisotropy, and reverse its sign.", "The finest k-mesh has 864 points. The directions' energies are summed on it by tetrahedra, which have no smearing but converge more slowly with the k-mesh. The density, the spin and orbital moments and the elements' shares have a Gaussian smearing of 0.1 eV. The PAW data and the cutoff, of 561 eV, are the defaults of the DFT code.", "The remaining notes are on the crystal's structure and ground state.", "In its magnetic order, a distortion strains the crystal by up to 0.6% and shifts atoms by up to 0.02 Å, which is averaged out in the structure that is given."]}, "run_times": {"this_property": ["r²SCAN single point (24 atoms, 108 k-points, spin-polarised): 55 s on 8 vCPUs (Intel Xeon).", "NumPy and SciPy, dipolar sum over the spin density: 13 s on 8 vCPUs (Intel Xeon).", "r²SCAN single point with force-theorem magnetic anisotropy, continued from the converged state (24 atoms, 108 k-points, 864-point k-mesh for the non-self-consistent bands, spin-polarised): 12 min on 8 vCPUs (Intel Xeon).", "Together these used 1.7 vCPU-hours."]}}